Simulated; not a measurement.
{"formula": "C7HClKNO4", "space_group": "P2_1/c", "property": "electric field gradients and quadrupole couplings", "method": {"name": "r²SCAN+rVV10", "program": "dft", "known_error": "In our tests on 74 crystals, 83 quadrupole couplings of various elements lay typically 10% from the measured ones, and within 25% four times in five, though small ones can be far off."}, "notes": ["The gradients are for atoms at rest. Vzz is the tensor's principal value of largest size. A coupling is the size of eQVzz/h, for the isotope's tabulated quadrupole moment Q (Stone, IAEA, INDC(NDS)-0833, 2021). A site's number counts its element's sites in the structure's order.", "Our tests had no ²H, and no ¹⁴N in a molecule. Where water or a CH₃, NH₃ or NH₄ group turns, a measured coupling is an average, and can be far smaller.", "The remaining notes are on the crystal's structure and ground state.", "The gap in r²SCAN+rVV10 is typically 20 to 30% too narrow, by our tests."], "caution": "Some of these results are doubtful; see the notes after them.", "structure": {"cell": {"a": 6.958, "b": 16.977, "c": 6.784, "beta": 101.19}, "sites": [["K", "4e", 0.1503, 0.0617, 0.2805], ["C", "4e", 0.1781, 0.7011, 0.5121], ["C", "4e", 0.2107, 0.6555, 0.0253], ["C", "4e", 0.2729, 0.6202, 0.5721], ["C", "4e", 0.2907, 0.7306, 0.0726], ["C", "4e", 0.4251, 0.1856, 0.7617], ["C", "4e", 0.4693, 0.6184, 0.687], ["C", "4e", 0.4869, 0.7346, 0.1846], ["O", "4e", 0.0077, 0.6995, 0.4144], ["O", "4e", 0.1756, 0.561, 0.5207], ["O", "4e", 0.2458, 0.1826, 0.6588], ["O", "4e", 0.41, 0.1768, 0.2572], ["N", "4e", 0.1468, 0.5931, 0.9858], ["H", "4e", 0.177, 0.2346, 0.6418], ["Cl", "4e", 0.4286, 0.0285, 0.7379]], "relaxed_in": "r²SCAN+rVV10", "starting_structure": "a measured one from the Crystallography Open Database"}, "values": {"sites": {"K": {"Vzz_1e21_V_per_m2": -0.78, "asymmetry": 0.92, "isotope": "39K", "quadrupole_coupling_size_MHz": 1.14, "highest_NQR_line_MHz": 0.648}, "C1": {"Vzz_1e21_V_per_m2": 3.81, "asymmetry": 0.31}, "C2": {"Vzz_1e21_V_per_m2": -3.78, "asymmetry": 0.04}, "C3": {"Vzz_1e21_V_per_m2": 4.06, "asymmetry": 0.13}, "C4": {"Vzz_1e21_V_per_m2": 1.86, "asymmetry": 0.51}, "C5": {"Vzz_1e21_V_per_m2": -3.26, "asymmetry": 0.52}, "C6": {"Vzz_1e21_V_per_m2": 3.32, "asymmetry": 0.4}, "C7": {"Vzz_1e21_V_per_m2": 3.66, "asymmetry": 0.28}, "O1": {"Vzz_1e21_V_per_m2": -15.4, "asymmetry": 0.2, "isotope": "17O", "quadrupole_coupling_size_MHz": 9.56, "highest_NQR_line_MHz": 2.84}, "O2": {"Vzz_1e21_V_per_m2": -17.3, "asymmetry": 0.15, "isotope": "17O", "quadrupole_coupling_size_MHz": 10.7, "highest_NQR_line_MHz": 3.2}, "O3": {"Vzz_1e21_V_per_m2": 13.6, "asymmetry": 0.26, "isotope": "17O", "quadrupole_coupling_size_MHz": 8.4, "highest_NQR_line_MHz": 2.49}, "O4": {"Vzz_1e21_V_per_m2": -16.3, "asymmetry": 0.01, "isotope": "17O", "quadrupole_coupling_size_MHz": 10.1, "highest_NQR_line_MHz": 3.03}, "N": {"Vzz_1e21_V_per_m2": -7.17, "asymmetry": 0.39, "isotope": "14N", "quadrupole_coupling_size_MHz": 3.54, "highest_NQR_line_MHz": 3.0}, "H": {"Vzz_1e21_V_per_m2": 2.75, "asymmetry": 0.09, "isotope": "2H", "quadrupole_coupling_size_MHz": 0.19, "highest_NQR_line_MHz": 0.147}, "Cl": {"Vzz_1e21_V_per_m2": 36.0, "asymmetry": 0.12, "Vzz_axis": "towards a neighbouring C", "isotope": "35Cl", "quadrupole_coupling_size_MHz": 71.1, "highest_NQR_line_MHz": 35.6}}}, "ground_state": {"method": "r²SCAN+rVV10", "program": "dft", "energy_above_hull_meV_per_atom": 339, "magnetic_order": "none"}, "notes_on_the_results": {"notes": ["Among the atoms of Cl, Vzz lies along 2 different directions.", "By Löwdin's projections, Cl's p orbital along the axis of Vzz holds 1.25 electrons, and the two across it 1.92 each on average. These counts move charge from anions to cations, so they compare only between sites with like neighbours, and to about 0.03 electron. In our tests such counts followed large changes of a gradient, but not always those of about 10%.", "Where the asymmetry is near 1, Vzz's sign and axis say little.", "The remaining notes are on the crystal's structure and ground state.", "Its volume ends 6% smaller than in the measured structure from which it began."]}, "run_times": {"this_property": ["r²SCAN+rVV10 single point with electric field gradients (60 atoms, 60 k-points): 32 s on 16 vCPUs (AMD EPYC).", "r²SCAN+rVV10 single point (60 atoms, 60 k-points): 50 s on 16 vCPUs (AMD EPYC).", "Together these used 22 vCPU-minutes."]}}